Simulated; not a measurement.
{"formula": "TiIrAl3", "space_group": "Pm-3m", "property": "Mössbauer parameters", "of": {"nucleus": "193Ir"}, "method": {"name": "r²SCAN", "program": "dft", "known_error": "These runs use the DFT code's usual PAW data, as the ground state did."}, "notes": ["The hyperfine field rests on the calculated magnetic order, leaves out its orbital and dipolar parts, which can be as large, and isn't given as a value. It has hardly been tested at this nucleus, and may be several times off.", "Spin–orbit coupling is left out, which can move the gradients at and beside Ir. In our tests it moved some heavy elements' by next to nothing, and Bi's in Bi₂Se₃ by over half.", "The gradients are those of the magnetic state, whose order, uneven filling of the orbitals or slight distortion can give a site a gradient or an asymmetry that the structure's symmetry forbids.", "The remaining notes are on the crystal's structure and ground state.", "r²SCAN can give a metal moments that are too large, or that the real one lacks, and can choose the wrong order."], "caution": "The crystal's structure or ground state is in some doubt; see the notes after the results.", "structure": {"cell": {"a": 6.13}, "sites": [["Ti", "3c", 0, 0.5, 0.5], ["Ir", "3d", 0.5, 0, 0], ["Al", "1b", 0.5, 0.5, 0.5], ["Al", "8g", 0.223, 0.223, 0.223]], "relaxed_in": "r²SCAN", "starting_structure": "a calculated one from the Alexandria database"}, "values": {"sites": {"Ir": {"isomer_shift_mm_per_s": 0.42, "quadrupole_splitting_mm_per_s": -0.25, "Vzz_1e21_V_per_m2": -1.58, "asymmetry": 0.55, "Vzz_axis": "at 24° to its shortest bond (to Al)", "contact_hyperfine_field_T": null}}}, "ground_state": {"method": "r²SCAN", "program": "dft", "energy_above_hull_meV_per_atom": 82, "magnetic_order": "antiferromagnetic"}, "notes_on_the_results": {"notes": ["The parameters are for atoms at rest. Velocities are for the γ ray of 73 keV. The splitting has the sign of eQVzz, for the ground level's tabulated quadrupole moment Q of +751 mb (Stone, IAEA, INDC(NDS)-0833, 2021).", "At Ir, a coarser mesh of k-points changes the quadrupole splitting by 0.04 mm/s.", "At Ir the calculation gives a contact hyperfine field of zero.", "By Löwdin's projections in the DFT code, Ir's d orbitals hold 8.20 electrons, and dxy + dx²−y² − (dxz + dyz)/2 − dz² is −0.03, with z along the axis of Vzz. These counts move charge from anions to cations, so they compare only between sites with like neighbours, and to about 0.03 electron. A positive imbalance makes Vzz more positive, but uneven p orbitals, which aren't counted, often outweigh it.", "The isomer shift is against Ir metal, from the density at the nucleus by a straight line that is fitted to the measured shifts of 7 sites. So few sites make the known error itself unsure, and five of them are complex ions, which we calculated in salts of our own choice.", "The remaining notes are on the crystal's structure and ground state.", "In its magnetic order, a distortion strains the crystal by up to 0.6% and shifts atoms by up to 0.06 Å, which is averaged out in the structure that is given."]}, "run_times": {"this_property": ["r²SCAN single point with electric field gradients (30 atoms, 6×6×6 k-mesh, spin-polarised): 4.5 min on 4 vCPUs (Intel Xeon).", "r²SCAN single point with electric field gradients on a coarser k-mesh as a check (30 atoms, 5×5×5 k-mesh, spin-polarised): 4.7 min on 4 vCPUs (Intel Xeon).", "r²SCAN single point (30 atoms, 6×6×6 k-mesh, spin-polarised): 30 s on 16 vCPUs (AMD EPYC).", "Together these used 45 vCPU-minutes."]}}